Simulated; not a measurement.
{"formula": "C14H18Cu2N2O14", "space_group": "P-1", "property": "surface energy and band edges", "of": {"face": "(0 1 0)", "terminations": ["H (out of HO), with CH (out of CuCHO) at 0.97 Å, 2 H at 1.19 Å, C at 1.52 Å, HO2N at 1.71 Å, half a plane of H at 2.29 Å, N (out of HO2N) at 2.77 Å, C at 3.02 Å and CuCHO at 3.55 Å beneath it as cut", "2 H, with HO2 (out of HO2N) at 0.51 Å, half a plane of H at 1.11 Å, CuO (out of CuCHO) at 2.35 Å, O at 2.97 Å, HO at 3.19 Å, O (out of HO) at 3.38 Å and 2 C at 3.55 Å beneath it as cut"]}, "method": {"name": "r²SCAN+rVV10 on a slab", "program": "dft"}, "notes": ["The cut isn't flat, but goes round some atoms.", "The cut breaks 1.6 N–Cu (1.96 Å) bonds per nm², besides 6.3 H···O (1.78 to 1.86 Å) hydrogen bonds, for the two new faces together.", "The slab's two sides differ, so its energy and stress are their means, and any pair of numbers is in the order of the terminations.", "The slab is bare and stoichiometric. A learned potential (PET-OMat) chose its cut and starting positions, from which r²SCAN+rVV10 relaxed it, with its middle held.", "The remaining notes are on the crystal's structure and ground state.", "r²SCAN binds monovalent Cu in oxides too weakly against divalent Cu and the metal, by about 0.1 eV for each Cu atom in our test against measurement. So it makes Cu₂O unstable against CuO and Cu, though the real one is stable.", "Without a U, the gap in r²SCAN+rVV10 of a compound with moments on an open d shell can be several times too narrow.", "r²SCAN+rVV10 can choose the wrong magnetic order, or give one to a crystal that really has none."], "caution": "Some of these results are doubtful; see the notes after them.", "structure": {"cell": {"a": 7.175, "b": 8.08, "c": 9.041, "alpha": 72.38, "beta": 78.34, "gamma": 66.54}, "sites": [["N", "2i", 0.0986, 0.0697, 0.0668], ["H", "2i", -0.005, 0.3162, 0.8967], ["H", "2i", 0.1833, 0.8143, 0.2277], ["H", "2i", 0.164, 0.4936, 0.4839], ["H", "2i", 0.173, -0.0031, 0.6091], ["H", "2i", 0.2398, 0.156, 0.4986], ["H", "2i", 0.2846, 0.3826, 0.9181], ["H", "2i", 0.4729, 0.2929, 0.0271], ["H", "2i", 0.4353, 0.0739, 0.6952], ["H", "2i", 0.4765, 0.146, 0.8247], ["Cu", "2i", 0.2159, 0.1738, 0.1781], ["C", "2i", 0.0032, 0.8248, 0.0577], ["C", "2i", 0.1021, 0.8958, 0.1253], ["C", "2i", 0.1468, 0.6521, 0.7054], ["C", "2i", 0.3113, 0.4967, 0.4916], ["C", "2i", 0.3329, 0.5757, 0.6008], ["C", "2i", 0.4497, 0.3382, 0.2726], ["C", "2i", 0.4766, 0.4206, 0.3906], ["O", "2i", 0.0311, 0.8202, 0.6582], ["O", "2i", 0.1024, 0.5458, 0.828], ["O", "2i", 0.2363, 0.0842, 0.6064], ["O", "2i", 0.2905, 0.2945, 0.3001], ["O", "2i", 0.381, 0.2631, 0.9779], ["O", "2i", 0.4227, 0.6798, 0.843], ["O", "2i", 0.4568, 0.9164, 0.2595]], "relaxed_in": "r²SCAN+rVV10", "starting_structure": "a measured one from the Crystallography Open Database", "slab": {"atoms": 150, "thickness_A": 21.5, "surface_cell": {"a": 7.17, "b": 9.04, "gamma": 101.7}}}, "values": {"mean_surface_energy_J_per_m2": null, "ionisation_energy_eV": null, "electron_affinity_eV": null}, "ground_state": {"method": "r²SCAN+rVV10", "program": "dft", "energy_above_hull_meV_per_atom": 152, "magnetic_order": "antiferromagnetic"}, "notes_on_the_results": {"notes": ["More than 3.5 Å below the face, neighbouring atoms move 0.5 Å against each other as the slab relaxes, so it may no longer be a piece of this crystal. So its figures are unreliable, and none is given as a value."], "on_the_method": {"known_error": "None applies, since it gives no value."}}, "run_times": {"this_property": ["The learned potential PET-OMat, first guess at the structure, which DFT may not use (50 atoms): 27 s on 4 vCPUs (AMD EPYC).", "The learned potential PET-OMat, screening and relaxations of candidate slabs, 6 runs: from 8 s (at most 96 atoms) to 28 min (at most 200 atoms, 14 faces) on 16 vCPUs (AMD EPYC), summing to 47 min.", "r²SCAN+rVV10 relaxation in a fixed cell, 10 runs (spin-polarised, cell with vacuum): from 1.9 min (100 atoms, 6 k-points, 10 steps) to 13 min (250 atoms, 4 k-points, 23 steps) on 16 vCPUs (AMD EPYC), summing to 63 min.", "r²SCAN+rVV10 single point, 19 runs (spin-polarised): from 26 s (50 atoms, 30 k-points) to 7.5 min (250 atoms, 12 k-points, cell with vacuum) on 16 vCPUs (AMD EPYC), summing to 40 min.", "r²SCAN+rVV10 single point with band energies, 6 runs (spin-polarised): from 19 s (50 atoms, 18 k-points, bands at 1 k-point) to 11 min (250 atoms, 12 k-points, bands at 14 k-points, cell with vacuum) on 16 vCPUs (AMD EPYC), summing to 34 min.", "HSE06 single point with band energies (50 atoms, 18 k-points, bands at 1 k-point, spin-polarised): 79 s on 16 vCPUs (AMD EPYC).", "HSE06 single point, 3 runs (spin-polarised, cell with vacuum): from 2.5 min (100 atoms, 4 k-points) to 4.0 min (150 atoms, 2 k-points) on 16 vCPUs (AMD EPYC), summing to 9.3 min.", "Together these used 52 vCPU-hours.", "These runs were for 5 cuts of its faces together."]}}